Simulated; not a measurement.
{"formula": "ZnCo2SbO6", "space_group": "P1", "property": "magnetic ground state among collinear orders", "method": {"name": "r²SCAN+U (U = 2.3 eV on Co)", "program": "dft", "known_error": "On oxides and halides with a U in our tests, it told rightly whether a magnet has a net moment or is an antiferromagnet in 158 of 184, missed measured ordered moments by 0.3 μB on average, and gave an order to 10 of 11 that really have none. Its competing phases and elements may have used any of our builds. Put on one zero, their energies agreed within 0.13 meV per atom in nine of ten, but about one magnetic run in fifty ended in another state."}, "notes": ["The moments are spins alone, and a site's is that within a sphere whose radius is about 0.4 of its atom's shortest bond.", "A label such as Co2 counts that element's sites, in the structure's order.", "The values with spin–orbit coupling rest on a further run, with no atom moved and the spins started along c. All the others leave it out.", "In our tests on oxides, the gap in r²SCAN with a U missed measured ones by 0.5 eV on average, and was about as often too wide as too narrow.", "With a U, an order of the d orbitals can distort a crystal far more than it really does."], "caution": "Some of these results are doubtful; see the notes after them.", "structure": {"cell": {"a": 5.08, "b": 5.136, "c": 5.46, "alpha": 62.25, "beta": 89.51, "gamma": 61.36}, "sites": [["Zn", "1a", 0, 0, 0], ["Co", "1a", 0.2677, 0.4615, 0.8158], ["Co", "1a", 0.7824, 0.4331, 0.3636], ["Sb", "1a", 0.4748, 0.0449, 0.439], ["O", "1a", 0.0738, 0.5222, 0.1682], ["O", "1a", 0.2024, 0.9317, 0.6584], ["O", "1a", 0.3899, 0.941, 0.1521], ["O", "1a", 0.5814, 0.2403, 0.6328], ["O", "1a", 0.6865, 0.2511, 0.1632], ["O", "1a", 0.8598, 0.5715, 0.6217]], "relaxed_in": "r²SCAN+U (U = 2.3 eV on Co)", "starting_structure": "a calculated one from the Alexandria database"}, "values": {"magnetic_order": "antiferromagnetic", "kind_of_order_is_decided_in_this_method": true, "net_moment_μB_per_formula_unit": 0.0, "site_moments_μB": {"Co2": [1.95, -1.95], "Co1": [2.53, -2.53], "O5": [0.04, -0.04], "O3": [0.05, -0.05]}, "with_spin_orbit": {"sizes_of_spin_moments_μB": {"Co": {"from": 1.94, "to": 2.52}}}, "without_it_on_the_same_k_points": {"sizes_of_spin_moments_μB": {"Co": {"from": 1.95, "to": 2.53}}}, "list_of_orders": [{"order": "the ground state's order (spins opposed in none of the Co1–Co2 pairs at 3.58 Å, none at 3.60 Å, all at 3.73 Å, none at 3.85 Å, none at 3.89 Å and all at 3.98 Å)", "energy_meV_per_magnetic_atom": -13.8}, {"order": "spins opposed in all of the Co1–Co2 pairs at 3.58 Å, none at 3.60 Å, all at 3.73 Å, all at 3.85 Å, none at 3.89 Å and all at 3.98 Å", "energy_meV_per_magnetic_atom": -8.6}, {"order": "spins opposed in none of the Co1–Co2 pairs at 3.58 Å, all at 3.60 Å, all at 3.73 Å, none at 3.85 Å, all at 3.89 Å and all at 3.98 Å", "energy_meV_per_magnetic_atom": -7.3}, {"order": "spins opposed in none of the Co1–Co2 pairs at 3.58 Å, none at 3.60 Å, none at 3.73 Å, all at 3.85 Å, all at 3.89 Å and all at 3.98 Å", "energy_meV_per_magnetic_atom": -5.7}, {"order": "parallel spins", "energy_meV_per_magnetic_atom": 0}]}, "ground_state": {"method": "r²SCAN+U", "program": "dft", "energy_above_hull_meV_per_atom": 97}, "notes_on_the_results": {"notes": ["By their coarse meshes of k-points, the list's energies can be several meV off.", "The crystal's relaxation began in space group R3 with 10 atoms in the primitive cell, and didn't keep that symmetry.", "Spins are parallel out to 3.60 Å, and opposed in all of the Co1–Co2 pairs at 3.73 Å and in none at 3.85 Å. The spins form alternating (010) layers, 3.8 Å apart.", "This is the lowest state found from 17 collinear starts. The list's distances and energies, per Co, are from rougher runs with fewer k-points, on the structure relaxed from parallel spins. With the full k-points, and relaxed only where that promised a gain, this state lies 13.8 meV per Co below parallel spins. Relaxing this order promised next to no gain, so its structure is the one to which the parallel start relaxed. The list leaves out further states, from −5.2 up.", "The electrons with a U may settle in several states, and this is the lowest that a search found in this cell. The orbitals with a U have less symmetry than the starting structure, and the atoms were free to follow. A run that starts from free atoms' orbitals, with high parallel spins, ends instead in another insulating state. That lies 19 meV per atom above the lowest state that a search of the orbitals finds, with both on a starting guess that a learned potential had relaxed and DFT hadn't."]}}